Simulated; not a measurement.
{"formula": "La2Pt4SnGe3", "space_group": "P-4m2", "property": "Bader charges", "method": {"name": "r²SCAN, with Bader's analysis of the density", "program": "our DFT code", "known_error": "In our tests on over 100 crystals, our DFT code's and VASP's mean charges of an element differed by 0.01 e in the median, and by about 0.3 e at most, in perchlorates, where our DFT code's match a calculation with all the electrons."}, "notes": ["Sites are numbered by element in the order of the structure's list, and are given only where an element's atoms differ by 0.05 e or more.", "A Bader charge is not an oxidation state: in a salt it's usually smaller, and in an alloy it also counts how the atoms share the space.", "Our own script averages the atoms' charges, and gives any maximum of the density on a bond between two like atoms of a non-metal or metalloid to those atoms.", "Electrons between the atoms, as in an electride, count as an atom's unless the density has a maximum there.", "The values leave out spin–orbit coupling."], "values": {"mean_charges_e": {"La": 1.66, "Pt": -1.16, "Sn": 0.57, "Ge": 0.24}, "charges_of_unlike_sites_e": {"Pt1": -0.94, "Pt2": -0.94, "Pt3": -1.37, "Ge1": 0.15, "Ge2": 0.29}, "mean_basin_volumes_Å3": {"La": 21.3, "Pt": 23.4, "Sn": 18.5, "Ge": 16.0}}, "structure": {"cell": {"a": 4.435, "c": 10.312}, "sites": [["La", "2g", 0, 0.5, 0.2425], ["Pt", "1a", 0, 0, 0], ["Pt", "1b", 0.5, 0.5, 0], ["Pt", "2g", 0, 0.5, 0.6377], ["Sn", "1c", 0.5, 0.5, 0.5], ["Ge", "1d", 0, 0, 0.5], ["Ge", "2g", 0, 0.5, 0.8769]], "relaxed_in": "r²SCAN", "starting_structure": "a calculated one from the Alexandria database"}, "ground_state": {"method": "r²SCAN", "program": "our DFT code", "energy_above_hull_meV_per_atom": 35, "magnetic_order": "none"}, "run_times": {"this_property": ["Our DFT code, r²SCAN single point with Bader charges (10 atoms, 432 k-points): 45 s on 4 vCPUs (AMD EPYC)."]}}